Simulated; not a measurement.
{"series": "Quadrupole couplings: single H atoms in oxygen vacancies in amorphous In–Ga oxide (In:Ga = 3:1)", "what_changes": "the site", "about": "These values are gathered from the members' own records, and the series may have further members that aren't given here. A pair of members is compared in the methods that have both. The methods disagree on it if two put it in opposite orders, each by more than any stated margin, and it's otherwise too close to tell if one is within that margin. Signs are counted likewise. A percentage is null where the mean size is within the margin. Agreement between methods doesn't show that they're right.", "quantities": [{"quantity": "the size of ⁷¹Ga's C_Q at the nearest metal to an H on metal at charge −1 (with two electrons trapped on metals), in MHz", "methods_and_checks": ["Plane-wave PAW DFT in VASP 6.6.1, with the potentials In_d, Ga_d_GW, Zn, O and H, at 450 eV, in a periodic amorphous cell of about 72 metal atoms, made self-consistent at the one k-point (¼, ¼, ¼). Each run begins with a rough one in PBEsol, which in a charged cell gives a BRMIX warning, as it starts from neutral atoms. Every run is a single point at a structure that r²SCAN relaxed in our DFT code, in a cell that a learned potential had quenched. A defect's structure is a minimum from a search about one site. It needn't be the lowest there, nor its charge the stable one. The cell has one defect for about 100 O, and a uniform background cancels any charge. Its O are matched to the perfect film's by the least movement, which also names any vacant site, and a distance from the defect is from the nearest of that site and its H. r²SCAN and LAK are meta-GGAs, and HSE06 is a screened hybrid. A quadrupole coupling, as NMR sees it, is C_Q = eQV_zz/h, where V_zz is the largest principal value in size of the electric field gradient at the nucleus, with the atoms at rest and no spin. η is that tensor's asymmetry, from 0 to 1, and near 1 the sign of C_Q means little. Q is 2.85783 for ²H, −25.58 for ¹⁷O, 772 for ¹¹⁵In, 107 for ⁷¹Ga and 122 for ⁶⁷Zn, in mb (Pyykkö, Mol. Phys. 116, 1328, 2018), the last good to 8%. The cores are frozen, so their polarisation is left out. The atoms described are any H, any hydroxyl's O, the nearest metal to any H on metal and, where electrons are trapped, the nearby metal or pair of metals whose spheres gain most s electrons in r²SCAN. Beside an H, those must also match the metals that hold the electrons in our DFT code. If that leaves no O or no metal, the most changed one is added, which is that within 4 Å whose 1s level the defect moves most, up or down. In, Ga and Zn count as bonded to O within 2.65, 2.35 and 2.5 Å, and to H within 2.45, 2.2 and 2.25, and H to O within 1.3. Against PySCF's r²SCAN with all electrons in 11 small molecules, the gradients at In, Ga and Zn were on average 10 to 12% too small with the usual potentials, and 2 to 4% with semicore ones, which free the next s and p shells. With either they were about 4% too small at O, and 3% too large at H. In four cells of amorphous InGaZnO₄, semicore potentials raised In's by 10%, Ga's by 9% and Zn's by 4%. No value here is corrected for that. In five defects' cells with the usual potentials, a cutoff of 600 eV or four k-points moved an element's in r²SCAN by under 1% on average. No larger cell was tried, and no second code has repeated a film. Against seven measured couplings of Zn, Ga and O in crystalline oxides and hydroxides, r²SCAN's median miss was 20%, which misses our bar of 15%, LAK's 20% and HSE06's 18%. r²SCAN's were 20 to 26% too small at three Ga, 43% at the one Zn, and up to 17% too large at three O. With semicore potentials, which we tried afterwards, its median miss was 18%. We found none at In or H, or in a film."], "members": [{"member": "cell 1, site 102, Ga 57 (3 O and 1 H)", "note": "Its form is shallow in r²SCAN, and may ionise in a larger cell. Its form leaves a lasting rearrangement of the film. Its form is of a sort that in HSE06 is almost never as stable as charge +1, except in Ga-rich films with no In.", "r²SCAN": 17.2, "LAK": 17.2, "HSE06": 18.1}, {"member": "cell 2, site 136, Ga 63 (4 O and 1 H)", "note": "Its form is shallow in r²SCAN, and may ionise in a larger cell. Its form leaves a lasting rearrangement of the film. Its form lies over another that a wider search found at its site. Its form is of a sort that in HSE06 is almost never as stable as charge +1, except in Ga-rich films with no In.", "r²SCAN": 15.9, "LAK": 16.0, "HSE06": 16.6}, {"member": "cell 2, site 144, Ga 66 (3 O and 1 H)", "note": "Its form is shallow in r²SCAN, and may ionise in a larger cell. Its form is of a sort that in HSE06 is almost never as stable as charge +1, except in Ga-rich films with no In.", "r²SCAN": 10.7, "LAK": 10.7, "HSE06": 11.2}, {"member": "cell 2, site 76, Ga 56 (3 O and 1 H)", "note": "Its form is shallow in r²SCAN, and may ionise in a larger cell. Its form lies over another that a wider search found at its site. Its form is of a sort that in HSE06 is almost never as stable as charge +1, except in Ga-rich films with no In.", "r²SCAN": 14.5, "LAK": 14.6, "HSE06": 15.0}, {"note": "Its form is shallow in r²SCAN, and may ionise in a larger cell. Its form is of a sort that in HSE06 is almost never as stable as charge +1, except in Ga-rich films with no In.", "r²SCAN": 32.2, "LAK": 32.4, "HSE06": 33.2}, {"member": "cell 3, site 144, Ga 60 (3 O and 1 H)", "note": "Its form is of a sort that in HSE06 is almost never as stable as charge +1, except in Ga-rich films with no In.", "r²SCAN": 22.8, "LAK": 22.9, "HSE06": 23.6}, {"member": "cell 5, site 78, Ga 67 (5 O and 1 H)", "note": "Its form is shallow in r²SCAN, and may ionise in a larger cell. Its form is of a sort that in HSE06 is almost never as stable as charge +1, except in Ga-rich films with no In.", "r²SCAN": 13.5, "LAK": 13.6, "HSE06": 14.1}, {"member": "cell 7, site 149, Ga 67 (3 O and 1 H)", "note": "Its form is shallow in r²SCAN, and may ionise in a larger cell. Its form leaves a lasting rearrangement of the film. Its form is of a sort that in HSE06 is almost never as stable as charge +1, except in Ga-rich films with no In. Its form relaxes to another structure in HSE06.", "r²SCAN": 20.1, "LAK": 20.0, "HSE06": 20.6}], "agreement": {"margin": 0.2, "all methods": {"on_each_member's_sign": {"agree": 8, "disagree": 0}, "on_each_pair's_order": {"agree": 28, "disagree": 0}}, "LAK against r²SCAN": {"on_each_member's_sign": {"agree": 8, "disagree": 0}, "on_each_pair's_order": {"agree": 28, "disagree": 0}, "mean_difference": 0.0625, "mean_absolute_difference_as_percent_of_the_mean_size": 0.5, "mean_absolute_difference_in_changes_between_members_as_percent_of_their_mean_size": 1.3}, "HSE06 against r²SCAN": {"on_each_member's_sign": {"agree": 8, "disagree": 0}, "on_each_pair's_order": {"agree": 28, "disagree": 0}, "mean_difference": 0.688, "mean_absolute_difference_as_percent_of_the_mean_size": 3.7, "mean_absolute_difference_in_changes_between_members_as_percent_of_their_mean_size": 3.0}}}, {"quantity": "the size of ⁷¹Ga's C_Q at the nearest metal to an H on metal at charge +1, in MHz", "methods_and_checks": ["Plane-wave PAW DFT in VASP 6.6.1, with the potentials In_d, Ga_d_GW, Zn, O and H, at 450 eV, in a periodic amorphous cell of about 72 metal atoms, made self-consistent at the one k-point (¼, ¼, ¼). Each run begins with a rough one in PBEsol, which in a charged cell gives a BRMIX warning, as it starts from neutral atoms. Every run is a single point at a structure that r²SCAN relaxed in our DFT code, in a cell that a learned potential had quenched. A defect's structure is a minimum from a search about one site. It needn't be the lowest there, nor its charge the stable one. The cell has one defect for about 100 O, and a uniform background cancels any charge. Its O are matched to the perfect film's by the least movement, which also names any vacant site, and a distance from the defect is from the nearest of that site and its H. r²SCAN and LAK are meta-GGAs, and HSE06 is a screened hybrid. A quadrupole coupling, as NMR sees it, is C_Q = eQV_zz/h, where V_zz is the largest principal value in size of the electric field gradient at the nucleus, with the atoms at rest and no spin. η is that tensor's asymmetry, from 0 to 1, and near 1 the sign of C_Q means little. Q is 2.85783 for ²H, −25.58 for ¹⁷O, 772 for ¹¹⁵In, 107 for ⁷¹Ga and 122 for ⁶⁷Zn, in mb (Pyykkö, Mol. Phys. 116, 1328, 2018), the last good to 8%. The cores are frozen, so their polarisation is left out. The atoms described are any H, any hydroxyl's O, the nearest metal to any H on metal and, where electrons are trapped, the nearby metal or pair of metals whose spheres gain most s electrons in r²SCAN. Beside an H, those must also match the metals that hold the electrons in our DFT code. If that leaves no O or no metal, the most changed one is added, which is that within 4 Å whose 1s level the defect moves most, up or down. In, Ga and Zn count as bonded to O within 2.65, 2.35 and 2.5 Å, and to H within 2.45, 2.2 and 2.25, and H to O within 1.3. Against PySCF's r²SCAN with all electrons in 11 small molecules, the gradients at In, Ga and Zn were on average 10 to 12% too small with the usual potentials, and 2 to 4% with semicore ones, which free the next s and p shells. With either they were about 4% too small at O, and 3% too large at H. In four cells of amorphous InGaZnO₄, semicore potentials raised In's by 10%, Ga's by 9% and Zn's by 4%. No value here is corrected for that. In five defects' cells with the usual potentials, a cutoff of 600 eV or four k-points moved an element's in r²SCAN by under 1% on average. No larger cell was tried, and no second code has repeated a film. Against seven measured couplings of Zn, Ga and O in crystalline oxides and hydroxides, r²SCAN's median miss was 20%, which misses our bar of 15%, LAK's 20% and HSE06's 18%. r²SCAN's were 20 to 26% too small at three Ga, 43% at the one Zn, and up to 17% too large at three O. With semicore potentials, which we tried afterwards, its median miss was 18%. We found none at In or H, or in a film."], "members": [{"member": "cell 1, site 102, Ga 57 (3 O and 1 H)", "note": "Its form lies over another that a wider search found at its site.", "r²SCAN": 18.3, "LAK": 18.2, "HSE06": 19.3}, {"member": "cell 1, site 148, Ga 60 (4 O and 1 H)", "r²SCAN": 11.2, "LAK": 10.8, "HSE06": 11.8}, {"member": "cell 1, site 87, Ga 68 (3 O and 1 H)"}, {"member": "cell 2, site 76, Ga 56 (3 O and 1 H)", "r²SCAN": 14.7, "LAK": 14.8, "HSE06": 14.9}, {"member": "cell 3, site 144, Ga 60 (3 O and 1 H)", "r²SCAN": 19.7, "LAK": 19.4, "HSE06": 20.1}, {"member": "cell 4, site 122, Ga 65 (3 O and 1 H)", "r²SCAN": 7.8, "LAK": 7.7, "HSE06": 8.2}, {"member": "cell 5, site 76, Ga 68 (4 O and 1 H)", "r²SCAN": 17.9, "LAK": 18.1, "HSE06": 18.7}, {"member": "cell 7, site 149, Ga 67 (3 O and 1 H)", "note": "Its form leaves a lasting rearrangement of the film. Its form relaxes to another structure in HSE06.", "r²SCAN": 17.4, "LAK": 17.3, "HSE06": 17.8}, {"member": "cell 8, site 91, Ga 62 (4 O and 1 H)", "r²SCAN": 16.8, "LAK": 16.9, "HSE06": 17.7}]}, {"quantity": "the size of ²H's C_Q at an H on metal at charge −1 (with two electrons trapped on metals), in MHz", "methods_and_checks": ["Plane-wave PAW DFT in VASP 6.6.1, with the potentials In_d, Ga_d_GW, Zn, O and H, at 450 eV, in a periodic amorphous cell of about 72 metal atoms, made self-consistent at the one k-point (¼, ¼, ¼). Each run begins with a rough one in PBEsol, which in a charged cell gives a BRMIX warning, as it starts from neutral atoms. Every run is a single point at a structure that r²SCAN relaxed in our DFT code, in a cell that a learned potential had quenched. A defect's structure is a minimum from a search about one site. It needn't be the lowest there, nor its charge the stable one. The cell has one defect for about 100 O, and a uniform background cancels any charge. Its O are matched to the perfect film's by the least movement, which also names any vacant site, and a distance from the defect is from the nearest of that site and its H. r²SCAN and LAK are meta-GGAs, and HSE06 is a screened hybrid. A quadrupole coupling, as NMR sees it, is C_Q = eQV_zz/h, where V_zz is the largest principal value in size of the electric field gradient at the nucleus, with the atoms at rest and no spin. η is that tensor's asymmetry, from 0 to 1, and near 1 the sign of C_Q means little. Q is 2.85783 for ²H, −25.58 for ¹⁷O, 772 for ¹¹⁵In, 107 for ⁷¹Ga and 122 for ⁶⁷Zn, in mb (Pyykkö, Mol. Phys. 116, 1328, 2018), the last good to 8%. The cores are frozen, so their polarisation is left out. The atoms described are any H, any hydroxyl's O, the nearest metal to any H on metal and, where electrons are trapped, the nearby metal or pair of metals whose spheres gain most s electrons in r²SCAN. Beside an H, those must also match the metals that hold the electrons in our DFT code. If that leaves no O or no metal, the most changed one is added, which is that within 4 Å whose 1s level the defect moves most, up or down. In, Ga and Zn count as bonded to O within 2.65, 2.35 and 2.5 Å, and to H within 2.45, 2.2 and 2.25, and H to O within 1.3. Against PySCF's r²SCAN with all electrons in 11 small molecules, the gradients at In, Ga and Zn were on average 10 to 12% too small with the usual potentials, and 2 to 4% with semicore ones, which free the next s and p shells. With either they were about 4% too small at O, and 3% too large at H. In four cells of amorphous InGaZnO₄, semicore potentials raised In's by 10%, Ga's by 9% and Zn's by 4%. No value here is corrected for that. In five defects' cells with the usual potentials, a cutoff of 600 eV or four k-points moved an element's in r²SCAN by under 1% on average. No larger cell was tried, and no second code has repeated a film. Against seven measured couplings of Zn, Ga and O in crystalline oxides and hydroxides, r²SCAN's median miss was 20%, which misses our bar of 15%, LAK's 20% and HSE06's 18%. r²SCAN's were 20 to 26% too small at three Ga, 43% at the one Zn, and up to 17% too large at three O. With semicore potentials, which we tried afterwards, its median miss was 18%. We found none at In or H, or in a film."], "members": [{"note": "Its form is shallow in r²SCAN, and may ionise in a larger cell. Its form leaves a lasting rearrangement of the film. Its form is of a sort that in HSE06 is almost never as stable as charge +1, except in Ga-rich films with no In.", "r²SCAN": 0.069, "LAK": 0.071, "HSE06": 0.071}, {"note": "Its form is shallow in r²SCAN, and may ionise in a larger cell. Its form is of a sort that in HSE06 is almost never as stable as charge +1, except in Ga-rich films with no In.", "r²SCAN": 0.052, "LAK": 0.055, "HSE06": 0.055}, {"note": "Its form is shallow in r²SCAN, and may ionise in a larger cell. Its form leaves a lasting rearrangement of the film. Its form lies over another that a wider search found at its site. Its form is of a sort that in HSE06 is almost never as stable as charge +1, except in Ga-rich films with no In.", "r²SCAN": 0.07}, {"note": "Its form is shallow in r²SCAN, and may ionise in a larger cell. Its form lies over another that a wider search found at its site. Its form is of a sort that in HSE06 is almost never as stable as charge +1, except in Ga-rich films with no In.", "r²SCAN": 0.064, "LAK": 0.067}, {"note": "Its form is shallow in r²SCAN, and may ionise in a larger cell. Its form is of a sort that in HSE06 is almost never as stable as charge +1, except in Ga-rich films with no In.", "r²SCAN": 0.058, "LAK": 0.061, "HSE06": 0.06}, {"note": "Its form is shallow in r²SCAN, and may ionise in a larger cell. Its form lies over another that a wider search found at its site. Its form is of a sort that in HSE06 is almost never as stable as charge +1, except in Ga-rich films with no In.", "r²SCAN": 0.094, "LAK": 0.099, "HSE06": 0.096}, {"note": "Its form is shallow in r²SCAN, and may ionise in a larger cell. Its form is of a sort that in HSE06 is almost never as stable as charge +1, except in Ga-rich films with no In."}, {"note": "Its form is shallow in r²SCAN, and may ionise in a larger cell. Its form is of a sort that in HSE06 is almost never as stable as charge +1, except in Ga-rich films with no In.", "LAK": 0.08, "HSE06": 0.077}, {"note": "Its form is of a sort that in HSE06 is almost never as stable as charge +1, except in Ga-rich films with no In.", "r²SCAN": 0.08, "HSE06": 0.082}, {"note": "Its form is of a sort that in HSE06 is almost never as stable as charge +1, except in Ga-rich films with no In.", "r²SCAN": 0.056, "LAK": 0.058, "HSE06": 0.057}, {"note": "Its form is shallow in r²SCAN, and may ionise in a larger cell. Its form lies over another that a wider search found at its site. Its form is of a sort that in HSE06 is almost never as stable as charge +1, except in Ga-rich films with no In. Its form relaxes to another structure in HSE06.", "r²SCAN": 0.03, "LAK": 0.031, "HSE06": 0.031}, {"note": "Its form is shallow in r²SCAN, and may ionise in a larger cell. Its form is of a sort that in HSE06 is almost never as stable as charge +1, except in Ga-rich films with no In.", "r²SCAN": 0.049, "LAK": 0.05, "HSE06": 0.051}, {"note": "Its form is shallow in r²SCAN, and may ionise in a larger cell. Its form is of a sort that in HSE06 is almost never as stable as charge +1, except in Ga-rich films with no In.", "r²SCAN": 0.025, "LAK": 0.027, "HSE06": 0.026}, {"note": "Its form is shallow in r²SCAN, and may ionise in a larger cell. Its form lies over another that a wider search found at its site. Its form is of a sort that in HSE06 is almost never as stable as charge +1, except in Ga-rich films with no In.", "r²SCAN": 0.029, "LAK": 0.03, "HSE06": 0.03}, {"note": "Its form is shallow in r²SCAN, and may ionise in a larger cell. Its form leaves a lasting rearrangement of the film. Its form is of a sort that in HSE06 is almost never as stable as charge +1, except in Ga-rich films with no In. Its form relaxes to another structure in HSE06.", "r²SCAN": 0.08, "LAK": 0.084, "HSE06": 0.081}, {"note": "Its form lies over another that a wider search found at its site. Its form is of a sort that in HSE06 is almost never as stable as charge +1, except in Ga-rich films with no In.", "r²SCAN": 0.048, "LAK": 0.05, "HSE06": 0.05}, {"note": "Its form is shallow in r²SCAN, and may ionise in a larger cell. Its form is of a sort that in HSE06 is almost never as stable as charge +1, except in Ga-rich films with no In.", "r²SCAN": 0.051, "LAK": 0.053, "HSE06": 0.051}, {"note": "Its form is shallow in r²SCAN, and may ionise in a larger cell. Its form is of a sort that in HSE06 is almost never as stable as charge +1, except in Ga-rich films with no In.", "r²SCAN": 0.064, "LAK": 0.067}]}, {"quantity": "the size of ²H's C_Q at an H on metal at charge +1, in MHz", "methods_and_checks": ["Plane-wave PAW DFT in VASP 6.6.1, with the potentials In_d, Ga_d_GW, Zn, O and H, at 450 eV, in a periodic amorphous cell of about 72 metal atoms, made self-consistent at the one k-point (¼, ¼, ¼). Each run begins with a rough one in PBEsol, which in a charged cell gives a BRMIX warning, as it starts from neutral atoms. Every run is a single point at a structure that r²SCAN relaxed in our DFT code, in a cell that a learned potential had quenched. A defect's structure is a minimum from a search about one site. It needn't be the lowest there, nor its charge the stable one. The cell has one defect for about 100 O, and a uniform background cancels any charge. Its O are matched to the perfect film's by the least movement, which also names any vacant site, and a distance from the defect is from the nearest of that site and its H. r²SCAN and LAK are meta-GGAs, and HSE06 is a screened hybrid. A quadrupole coupling, as NMR sees it, is C_Q = eQV_zz/h, where V_zz is the largest principal value in size of the electric field gradient at the nucleus, with the atoms at rest and no spin. η is that tensor's asymmetry, from 0 to 1, and near 1 the sign of C_Q means little. Q is 2.85783 for ²H, −25.58 for ¹⁷O, 772 for ¹¹⁵In, 107 for ⁷¹Ga and 122 for ⁶⁷Zn, in mb (Pyykkö, Mol. Phys. 116, 1328, 2018), the last good to 8%. The cores are frozen, so their polarisation is left out. The atoms described are any H, any hydroxyl's O, the nearest metal to any H on metal and, where electrons are trapped, the nearby metal or pair of metals whose spheres gain most s electrons in r²SCAN. Beside an H, those must also match the metals that hold the electrons in our DFT code. If that leaves no O or no metal, the most changed one is added, which is that within 4 Å whose 1s level the defect moves most, up or down. In, Ga and Zn count as bonded to O within 2.65, 2.35 and 2.5 Å, and to H within 2.45, 2.2 and 2.25, and H to O within 1.3. Against PySCF's r²SCAN with all electrons in 11 small molecules, the gradients at In, Ga and Zn were on average 10 to 12% too small with the usual potentials, and 2 to 4% with semicore ones, which free the next s and p shells. With either they were about 4% too small at O, and 3% too large at H. In four cells of amorphous InGaZnO₄, semicore potentials raised In's by 10%, Ga's by 9% and Zn's by 4%. No value here is corrected for that. In five defects' cells with the usual potentials, a cutoff of 600 eV or four k-points moved an element's in r²SCAN by under 1% on average. No larger cell was tried, and no second code has repeated a film. Against seven measured couplings of Zn, Ga and O in crystalline oxides and hydroxides, r²SCAN's median miss was 20%, which misses our bar of 15%, LAK's 20% and HSE06's 18%. r²SCAN's were 20 to 26% too small at three Ga, 43% at the one Zn, and up to 17% too large at three O. With semicore potentials, which we tried afterwards, its median miss was 18%. We found none at In or H, or in a film."], "members": [{"note": "Its form lies over another that a wider search found at its site.", "LAK": 0.069, "HSE06": 0.069}, {"r²SCAN": 0.045, "LAK": 0.047, "HSE06": 0.047}, {"r²SCAN": 0.031, "LAK": 0.032, "HSE06": 0.032}, {"note": "Its form leaves a lasting rearrangement of the film.", "r²SCAN": 0.031, "LAK": 0.032, "HSE06": 0.032}, {"r²SCAN": 0.067, "LAK": 0.07, "HSE06": 0.069}, {"r²SCAN": 0.059, "LAK": 0.061, "HSE06": 0.059}, {"r²SCAN": 0.071, "LAK": 0.075, "HSE06": 0.071}, {"LAK": 0.07, "HSE06": 0.07}, {"r²SCAN": 0.026, "LAK": 0.027, "HSE06": 0.027}, {"r²SCAN": 0.033, "LAK": 0.034, "HSE06": 0.034}, {"r²SCAN": 0.05, "LAK": 0.052, "HSE06": 0.052}, {"r²SCAN": 0.039, "LAK": 0.04, "HSE06": 0.04}, {"r²SCAN": 0.023, "LAK": 0.024, "HSE06": 0.024}, {"r²SCAN": 0.043, "LAK": 0.045, "HSE06": 0.044}, {"r²SCAN": 0.037, "LAK": 0.038, "HSE06": 0.038}, {"r²SCAN": 0.029, "LAK": 0.031, "HSE06": 0.03}, {"note": "Its form leaves a lasting rearrangement of the film. Its form relaxes to another structure in HSE06.", "r²SCAN": 0.082, "LAK": 0.086}, {"r²SCAN": 0.034, "LAK": 0.036, "HSE06": 0.035}, {"note": "Its form leaves a lasting rearrangement of the film.", "r²SCAN": 0.034, "LAK": 0.036, "HSE06": 0.035}, {"r²SCAN": 0.057, "LAK": 0.059, "HSE06": 0.059}, {"r²SCAN": 0.037, "LAK": 0.039, "HSE06": 0.038}, {"r²SCAN": 0.028, "LAK": 0.029, "HSE06": 0.03}]}, {"quantity": "the size of ¹¹⁵In's C_Q at a metal with a share of the trapped electrons at charge −1 (with two electrons trapped on metals), in MHz", "methods_and_checks": ["Plane-wave PAW DFT in VASP 6.6.1, with the potentials In_d, Ga_d_GW, Zn, O and H, at 450 eV, in a periodic amorphous cell of about 72 metal atoms, made self-consistent at the one k-point (¼, ¼, ¼). Each run begins with a rough one in PBEsol, which in a charged cell gives a BRMIX warning, as it starts from neutral atoms. Every run is a single point at a structure that r²SCAN relaxed in our DFT code, in a cell that a learned potential had quenched. A defect's structure is a minimum from a search about one site. It needn't be the lowest there, nor its charge the stable one. The cell has one defect for about 100 O, and a uniform background cancels any charge. Its O are matched to the perfect film's by the least movement, which also names any vacant site, and a distance from the defect is from the nearest of that site and its H. r²SCAN and LAK are meta-GGAs, and HSE06 is a screened hybrid. A quadrupole coupling, as NMR sees it, is C_Q = eQV_zz/h, where V_zz is the largest principal value in size of the electric field gradient at the nucleus, with the atoms at rest and no spin. η is that tensor's asymmetry, from 0 to 1, and near 1 the sign of C_Q means little. Q is 2.85783 for ²H, −25.58 for ¹⁷O, 772 for ¹¹⁵In, 107 for ⁷¹Ga and 122 for ⁶⁷Zn, in mb (Pyykkö, Mol. Phys. 116, 1328, 2018), the last good to 8%. The cores are frozen, so their polarisation is left out. The atoms described are any H, any hydroxyl's O, the nearest metal to any H on metal and, where electrons are trapped, the nearby metal or pair of metals whose spheres gain most s electrons in r²SCAN. Beside an H, those must also match the metals that hold the electrons in our DFT code. If that leaves no O or no metal, the most changed one is added, which is that within 4 Å whose 1s level the defect moves most, up or down. In, Ga and Zn count as bonded to O within 2.65, 2.35 and 2.5 Å, and to H within 2.45, 2.2 and 2.25, and H to O within 1.3. Against PySCF's r²SCAN with all electrons in 11 small molecules, the gradients at In, Ga and Zn were on average 10 to 12% too small with the usual potentials, and 2 to 4% with semicore ones, which free the next s and p shells. With either they were about 4% too small at O, and 3% too large at H. In four cells of amorphous InGaZnO₄, semicore potentials raised In's by 10%, Ga's by 9% and Zn's by 4%. No value here is corrected for that. In five defects' cells with the usual potentials, a cutoff of 600 eV or four k-points moved an element's in r²SCAN by under 1% on average. No larger cell was tried, and no second code has repeated a film. Against seven measured couplings of Zn, Ga and O in crystalline oxides and hydroxides, r²SCAN's median miss was 20%, which misses our bar of 15%, LAK's 20% and HSE06's 18%. r²SCAN's were 20 to 26% too small at three Ga, 43% at the one Zn, and up to 17% too large at three O. With semicore potentials, which we tried afterwards, its median miss was 18%. We found none at In or H, or in a film."], "members": [{"member": "cell 1, site 102, In 48 (4 O)", "note": "Its form is shallow in r²SCAN, and may ionise in a larger cell. Its form leaves a lasting rearrangement of the film. Its form is of a sort that in HSE06 is almost never as stable as charge +1, except in Ga-rich films with no In.", "r²SCAN": 227.0, "LAK": 234.0, "HSE06": 241.0}, {"member": "cell 1, site 102, In 6 (4 O)", "note": "Its form is shallow in r²SCAN, and may ionise in a larger cell. Its form leaves a lasting rearrangement of the film. Its form is of a sort that in HSE06 is almost never as stable as charge +1, except in Ga-rich films with no In.", "r²SCAN": 311.0, "LAK": 328.0, "HSE06": 338.0}, {"member": "cell 1, site 87, In 38 (5 O)", "note": "Its form is shallow in r²SCAN, and may ionise in a larger cell. Its form is of a sort that in HSE06 is almost never as stable as charge +1, except in Ga-rich films with no In.", "LAK": 182.0, "HSE06": 189.0}, {"member": "cell 2, site 136, In 51 (3 O)", "note": "Its form is shallow in r²SCAN, and may ionise in a larger cell. Its form leaves a lasting rearrangement of the film. Its form lies over another that a wider search found at its site. Its form is of a sort that in HSE06 is almost never as stable as charge +1, except in Ga-rich films with no In.", "r²SCAN": 277.0, "LAK": 287.0, "HSE06": 298.0}, {"member": "cell 2, site 136, from a later search, In 12 (4 O)", "note": "Its form is shallow in r²SCAN, and may ionise in a larger cell. Its form lies over another that a wider search found at its site. Its form is of a sort that in HSE06 is almost never as stable as charge +1, except in Ga-rich films with no In.", "r²SCAN": 285.0, "LAK": 287.0, "HSE06": 298.0}, {"member": "cell 2, site 144, In 32 (5 O)", "note": "Its form is shallow in r²SCAN, and may ionise in a larger cell. Its form is of a sort that in HSE06 is almost never as stable as charge +1, except in Ga-rich films with no In.", "r²SCAN": 154.0, "LAK": 150.0, "HSE06": 158.0}, {"member": "cell 2, site 144, In 8 (4 O)", "note": "Its form is shallow in r²SCAN, and may ionise in a larger cell. Its form is of a sort that in HSE06 is almost never as stable as charge +1, except in Ga-rich films with no In.", "r²SCAN": 249.0, "LAK": 253.0, "HSE06": 265.0}, {"member": "cell 2, site 76, In 0 (4 O)", "note": "Its form is shallow in r²SCAN, and may ionise in a larger cell. Its form lies over another that a wider search found at its site. Its form is of a sort that in HSE06 is almost never as stable as charge +1, except in Ga-rich films with no In.", "r²SCAN": 318.0, "LAK": 322.0, "HSE06": 336.0}, {"member": "cell 3, site 144, In 37 (3 O)", "note": "Its form is of a sort that in HSE06 is almost never as stable as charge +1, except in Ga-rich films with no In.", "r²SCAN": 471.0, "LAK": 478.0, "HSE06": 498.0}, {"member": "cell 3, site 144, In 50 (4 O)", "note": "Its form is of a sort that in HSE06 is almost never as stable as charge +1, except in Ga-rich films with no In.", "r²SCAN": 324.0, "LAK": 323.0, "HSE06": 342.0}, {"member": "cell 4, site 122, In 49 (4 O)", "note": "Its form is of a sort that in HSE06 is almost never as stable as charge +1, except in Ga-rich films with no In.", "r²SCAN": 279.0, "LAK": 296.0, "HSE06": 303.0}, {"member": "cell 4, site 170, In 12 (3 O)", "note": "Its form is shallow in r²SCAN, and may ionise in a larger cell. Its form lies over another that a wider search found at its site. Its form is of a sort that in HSE06 is almost never as stable as charge +1, except in Ga-rich films with no In. Its form relaxes to another structure in HSE06.", "r²SCAN": 260.0, "LAK": 271.0, "HSE06": 275.0}, {"member": "cell 4, site 170, In 23 (5 O)", "note": "Its form is shallow in r²SCAN, and may ionise in a larger cell. Its form lies over another that a wider search found at its site. Its form is of a sort that in HSE06 is almost never as stable as charge +1, except in Ga-rich films with no In. Its form relaxes to another structure in HSE06.", "LAK": 196.0, "HSE06": 193.0}, {"member": "cell 5, site 78, In 19 (4 O)", "note": "Its form is shallow in r²SCAN, and may ionise in a larger cell. Its form is of a sort that in HSE06 is almost never as stable as charge +1, except in Ga-rich films with no In.", "r²SCAN": 261.0, "LAK": 267.0, "HSE06": 276.0}, {"member": "cell 5, site 78, In 41 (4 O)", "note": "Its form is shallow in r²SCAN, and may ionise in a larger cell. Its form is of a sort that in HSE06 is almost never as stable as charge +1, except in Ga-rich films with no In.", "r²SCAN": 186.0, "LAK": 204.0, "HSE06": 201.0}, {"member": "cell 5, site 89, In 10 (4 O)", "note": "Its form is shallow in r²SCAN, and may ionise in a larger cell. Its form is of a sort that in HSE06 is almost never as stable as charge +1, except in Ga-rich films with no In.", "r²SCAN": 304.0, "LAK": 322.0, "HSE06": 326.0}, {"member": "cell 5, site 89, In 23 (4 O)", "note": "Its form is shallow in r²SCAN, and may ionise in a larger cell. Its form is of a sort that in HSE06 is almost never as stable as charge +1, except in Ga-rich films with no In.", "r²SCAN": 105.0, "LAK": 115.0, "HSE06": 115.0}, {"member": "cell 6, site 169, In 1 (3 O and 1 H)", "note": "Its form is shallow in r²SCAN, and may ionise in a larger cell. Its form lies over another that a wider search found at its site. Its form is of a sort that in HSE06 is almost never as stable as charge +1, except in Ga-rich films with no In.", "r²SCAN": 318.0, "LAK": 330.0, "HSE06": 336.0}, {"member": "cell 6, site 169, In 15 (5 O)", "note": "Its form is shallow in r²SCAN, and may ionise in a larger cell. Its form lies over another that a wider search found at its site. Its form is of a sort that in HSE06 is almost never as stable as charge +1, except in Ga-rich films with no In.", "r²SCAN": 81.0, "LAK": 77.0}, {"member": "cell 7, site 156, In 49 (4 O)", "note": "Its form lies over another that a wider search found at its site. Its form is of a sort that in HSE06 is almost never as stable as charge +1, except in Ga-rich films with no In.", "r²SCAN": 330.0, "LAK": 345.0, "HSE06": 348.0}, {"member": "cell 7, site 156, In 9 (5 O)", "note": "Its form lies over another that a wider search found at its site. Its form is of a sort that in HSE06 is almost never as stable as charge +1, except in Ga-rich films with no In.", "r²SCAN": 154.0, "LAK": 172.0, "HSE06": 166.0}, {"member": "cell 7, site 156, from a later search, In 14 (5 O)", "note": "Its form is shallow in r²SCAN, and may ionise in a larger cell. Its form is of a sort that in HSE06 is almost never as stable as charge +1, except in Ga-rich films with no In.", "r²SCAN": 123.0, "LAK": 128.0, "HSE06": 134.0}, {"member": "cell 7, site 156, from a later search, In 20 (4 O)", "note": "Its form is shallow in r²SCAN, and may ionise in a larger cell. Its form is of a sort that in HSE06 is almost never as stable as charge +1, except in Ga-rich films with no In.", "r²SCAN": 223.0, "LAK": 228.0, "HSE06": 237.0}, {"member": "cell 8, site 112, In 30 (4 O)", "note": "Its form is shallow in r²SCAN, and may ionise in a larger cell. Its form is of a sort that in HSE06 is almost never as stable as charge +1, except in Ga-rich films with no In.", "r²SCAN": 147.0, "LAK": 158.0, "HSE06": 156.0}]}, {"quantity": "the size of ¹⁷O's C_Q at the most changed O within 4 Å at charge −1 (with two electrons trapped on metals), in MHz", "methods_and_checks": ["Plane-wave PAW DFT in VASP 6.6.1, with the potentials In_d, Ga_d_GW, Zn, O and H, at 450 eV, in a periodic amorphous cell of about 72 metal atoms, made self-consistent at the one k-point (¼, ¼, ¼). Each run begins with a rough one in PBEsol, which in a charged cell gives a BRMIX warning, as it starts from neutral atoms. Every run is a single point at a structure that r²SCAN relaxed in our DFT code, in a cell that a learned potential had quenched. A defect's structure is a minimum from a search about one site. It needn't be the lowest there, nor its charge the stable one. The cell has one defect for about 100 O, and a uniform background cancels any charge. Its O are matched to the perfect film's by the least movement, which also names any vacant site, and a distance from the defect is from the nearest of that site and its H. r²SCAN and LAK are meta-GGAs, and HSE06 is a screened hybrid. A quadrupole coupling, as NMR sees it, is C_Q = eQV_zz/h, where V_zz is the largest principal value in size of the electric field gradient at the nucleus, with the atoms at rest and no spin. η is that tensor's asymmetry, from 0 to 1, and near 1 the sign of C_Q means little. Q is 2.85783 for ²H, −25.58 for ¹⁷O, 772 for ¹¹⁵In, 107 for ⁷¹Ga and 122 for ⁶⁷Zn, in mb (Pyykkö, Mol. Phys. 116, 1328, 2018), the last good to 8%. The cores are frozen, so their polarisation is left out. The atoms described are any H, any hydroxyl's O, the nearest metal to any H on metal and, where electrons are trapped, the nearby metal or pair of metals whose spheres gain most s electrons in r²SCAN. Beside an H, those must also match the metals that hold the electrons in our DFT code. If that leaves no O or no metal, the most changed one is added, which is that within 4 Å whose 1s level the defect moves most, up or down. In, Ga and Zn count as bonded to O within 2.65, 2.35 and 2.5 Å, and to H within 2.45, 2.2 and 2.25, and H to O within 1.3. Against PySCF's r²SCAN with all electrons in 11 small molecules, the gradients at In, Ga and Zn were on average 10 to 12% too small with the usual potentials, and 2 to 4% with semicore ones, which free the next s and p shells. With either they were about 4% too small at O, and 3% too large at H. In four cells of amorphous InGaZnO₄, semicore potentials raised In's by 10%, Ga's by 9% and Zn's by 4%. No value here is corrected for that. In five defects' cells with the usual potentials, a cutoff of 600 eV or four k-points moved an element's in r²SCAN by under 1% on average. No larger cell was tried, and no second code has repeated a film. Against seven measured couplings of Zn, Ga and O in crystalline oxides and hydroxides, r²SCAN's median miss was 20%, which misses our bar of 15%, LAK's 20% and HSE06's 18%. r²SCAN's were 20 to 26% too small at three Ga, 43% at the one Zn, and up to 17% too large at three O. With semicore potentials, which we tried afterwards, its median miss was 18%. We found none at In or H, or in a film."], "members": [{"member": "cell 1, site 102, O 118 (In2Ga)", "note": "Its form is shallow in r²SCAN, and may ionise in a larger cell. Its form leaves a lasting rearrangement of the film. Its form is of a sort that in HSE06 is almost never as stable as charge +1, except in Ga-rich films with no In.", "r²SCAN": 3.9, "LAK": 3.67, "HSE06": 4.09}, {"member": "cell 1, site 87, O 144 (In3)", "note": "Its form is shallow in r²SCAN, and may ionise in a larger cell. Its form is of a sort that in HSE06 is almost never as stable as charge +1, except in Ga-rich films with no In.", "r²SCAN": 5.67, "LAK": 5.25, "HSE06": 6.0}, {"member": "cell 2, site 136, O 155 (In3)", "note": "Its form is shallow in r²SCAN, and may ionise in a larger cell. Its form leaves a lasting rearrangement of the film. Its form lies over another that a wider search found at its site. Its form is of a sort that in HSE06 is almost never as stable as charge +1, except in Ga-rich films with no In.", "r²SCAN": 2.91, "LAK": 2.78, "HSE06": 3.0}, {"member": "cell 2, site 136, from a later search, O 114 (In3Ga)", "note": "Its form is shallow in r²SCAN, and may ionise in a larger cell. Its form lies over another that a wider search found at its site. Its form is of a sort that in HSE06 is almost never as stable as charge +1, except in Ga-rich films with no In.", "r²SCAN": 1.74, "LAK": 1.6, "HSE06": 1.77}, {"member": "cell 2, site 144, O 109 (In2Ga)", "note": "Its form is shallow in r²SCAN, and may ionise in a larger cell. Its form is of a sort that in HSE06 is almost never as stable as charge +1, except in Ga-rich films with no In.", "r²SCAN": 4.59, "LAK": 4.26, "HSE06": 4.84}, {"member": "cell 2, site 76, O 162 (In2Ga)", "note": "Its form is shallow in r²SCAN, and may ionise in a larger cell. Its form lies over another that a wider search found at its site. Its form is of a sort that in HSE06 is almost never as stable as charge +1, except in Ga-rich films with no In.", "r²SCAN": 5.27, "LAK": 4.85, "HSE06": 5.49}, {"note": "Its form is shallow in r²SCAN, and may ionise in a larger cell. Its form is of a sort that in HSE06 is almost never as stable as charge +1, except in Ga-rich films with no In."}, {"note": "Its form is shallow in r²SCAN, and may ionise in a larger cell. Its form is of a sort that in HSE06 is almost never as stable as charge +1, except in Ga-rich films with no In.", "r²SCAN": 2.88, "LAK": 2.66, "HSE06": 3.07}, {"member": "cell 3, site 144, O 162 (In3)", "note": "Its form is of a sort that in HSE06 is almost never as stable as charge +1, except in Ga-rich films with no In.", "r²SCAN": 5.28, "LAK": 4.79, "HSE06": 5.6}, {"member": "cell 4, site 122, O 146 (In2Ga)", "note": "Its form is of a sort that in HSE06 is almost never as stable as charge +1, except in Ga-rich films with no In.", "r²SCAN": 4.01, "LAK": 3.71, "HSE06": 4.14}, {"member": "cell 4, site 170, O 93 (In3)", "note": "Its form is shallow in r²SCAN, and may ionise in a larger cell. Its form lies over another that a wider search found at its site. Its form is of a sort that in HSE06 is almost never as stable as charge +1, except in Ga-rich films with no In. Its form relaxes to another structure in HSE06.", "r²SCAN": 3.32, "LAK": 3.02, "HSE06": 3.55}, {"member": "cell 5, site 78, O 149 (In4)", "note": "Its form is shallow in r²SCAN, and may ionise in a larger cell. Its form is of a sort that in HSE06 is almost never as stable as charge +1, except in Ga-rich films with no In.", "r²SCAN": 1.63, "LAK": 1.59, "HSE06": 1.67}, {"member": "cell 5, site 89, O 79 (In3Ga)", "note": "Its form is shallow in r²SCAN, and may ionise in a larger cell. Its form is of a sort that in HSE06 is almost never as stable as charge +1, except in Ga-rich films with no In.", "r²SCAN": 2.58, "LAK": 2.52, "HSE06": 2.78}, {"member": "cell 6, site 169, O 126 (InGa2)", "note": "Its form is shallow in r²SCAN, and may ionise in a larger cell. Its form lies over another that a wider search found at its site. Its form is of a sort that in HSE06 is almost never as stable as charge +1, except in Ga-rich films with no In.", "r²SCAN": 4.92, "LAK": 4.73, "HSE06": 5.01}, {"member": "cell 7, site 149, O 85 (In2Ga)", "note": "Its form is shallow in r²SCAN, and may ionise in a larger cell. Its form leaves a lasting rearrangement of the film. Its form is of a sort that in HSE06 is almost never as stable as charge +1, except in Ga-rich films with no In. Its form relaxes to another structure in HSE06.", "r²SCAN": 6.15, "LAK": 5.73, "HSE06": 6.35}, {"member": "cell 7, site 156, O 133 (In3)", "note": "Its form lies over another that a wider search found at its site. Its form is of a sort that in HSE06 is almost never as stable as charge +1, except in Ga-rich films with no In.", "r²SCAN": 4.71, "LAK": 4.36, "HSE06": 5.0}, {"member": "cell 7, site 156, from a later search, O 163 (In3)", "note": "Its form is shallow in r²SCAN, and may ionise in a larger cell. Its form is of a sort that in HSE06 is almost never as stable as charge +1, except in Ga-rich films with no In.", "r²SCAN": 4.18, "LAK": 3.82, "HSE06": 4.47}, {"member": "cell 8, site 112, O 136 (In3Ga)", "note": "Its form is shallow in r²SCAN, and may ionise in a larger cell. Its form is of a sort that in HSE06 is almost never as stable as charge +1, except in Ga-rich films with no In.", "r²SCAN": 1.62, "LAK": 1.59, "HSE06": 1.64}]}, {"quantity": "the size of ¹⁷O's C_Q at the most changed O within 4 Å at charge +1, in MHz", "methods_and_checks": ["Plane-wave PAW DFT in VASP 6.6.1, with the potentials In_d, Ga_d_GW, Zn, O and H, at 450 eV, in a periodic amorphous cell of about 72 metal atoms, made self-consistent at the one k-point (¼, ¼, ¼). Each run begins with a rough one in PBEsol, which in a charged cell gives a BRMIX warning, as it starts from neutral atoms. Every run is a single point at a structure that r²SCAN relaxed in our DFT code, in a cell that a learned potential had quenched. A defect's structure is a minimum from a search about one site. It needn't be the lowest there, nor its charge the stable one. The cell has one defect for about 100 O, and a uniform background cancels any charge. Its O are matched to the perfect film's by the least movement, which also names any vacant site, and a distance from the defect is from the nearest of that site and its H. r²SCAN and LAK are meta-GGAs, and HSE06 is a screened hybrid. A quadrupole coupling, as NMR sees it, is C_Q = eQV_zz/h, where V_zz is the largest principal value in size of the electric field gradient at the nucleus, with the atoms at rest and no spin. η is that tensor's asymmetry, from 0 to 1, and near 1 the sign of C_Q means little. Q is 2.85783 for ²H, −25.58 for ¹⁷O, 772 for ¹¹⁵In, 107 for ⁷¹Ga and 122 for ⁶⁷Zn, in mb (Pyykkö, Mol. Phys. 116, 1328, 2018), the last good to 8%. The cores are frozen, so their polarisation is left out. The atoms described are any H, any hydroxyl's O, the nearest metal to any H on metal and, where electrons are trapped, the nearby metal or pair of metals whose spheres gain most s electrons in r²SCAN. Beside an H, those must also match the metals that hold the electrons in our DFT code. If that leaves no O or no metal, the most changed one is added, which is that within 4 Å whose 1s level the defect moves most, up or down. In, Ga and Zn count as bonded to O within 2.65, 2.35 and 2.5 Å, and to H within 2.45, 2.2 and 2.25, and H to O within 1.3. Against PySCF's r²SCAN with all electrons in 11 small molecules, the gradients at In, Ga and Zn were on average 10 to 12% too small with the usual potentials, and 2 to 4% with semicore ones, which free the next s and p shells. With either they were about 4% too small at O, and 3% too large at H. In four cells of amorphous InGaZnO₄, semicore potentials raised In's by 10%, Ga's by 9% and Zn's by 4%. No value here is corrected for that. In five defects' cells with the usual potentials, a cutoff of 600 eV or four k-points moved an element's in r²SCAN by under 1% on average. No larger cell was tried, and no second code has repeated a film. Against seven measured couplings of Zn, Ga and O in crystalline oxides and hydroxides, r²SCAN's median miss was 20%, which misses our bar of 15%, LAK's 20% and HSE06's 18%. r²SCAN's were 20 to 26% too small at three Ga, 43% at the one Zn, and up to 17% too large at three O. With semicore potentials, which we tried afterwards, its median miss was 18%. We found none at In or H, or in a film."], "members": [{"member": "cell 1, site 102, O 92 (In3Ga)", "note": "Its form lies over another that a wider search found at its site.", "r²SCAN": 2.33, "LAK": 2.22, "HSE06": 2.38}, {"member": "cell 1, site 148, O 97 (In3Ga)", "r²SCAN": 2.2, "LAK": 2.09, "HSE06": 2.37}, {"member": "cell 2, site 136, O 140 (In4)", "r²SCAN": 2.64, "LAK": 2.47, "HSE06": 2.81}, {"member": "cell 2, site 144, O 109 (In2Ga)", "note": "Its form leaves a lasting rearrangement of the film.", "r²SCAN": 3.7, "LAK": 3.39, "HSE06": 3.92}, {"member": "cell 2, site 76, O 105 (In2Ga)", "r²SCAN": 4.89, "LAK": 4.62, "HSE06": 5.11}, {"r²SCAN": 2.24, "LAK": 2.03, "HSE06": 2.43}, {"member": "cell 3, site 144, O 112 (In3)", "r²SCAN": 6.83, "LAK": 6.37, "HSE06": 7.08}, {"member": "cell 4, site 122, O 153 (In2Ga)", "r²SCAN": 4.6, "HSE06": 4.75}, {"member": "cell 4, site 145, O 96 (In4)", "r²SCAN": 1.58, "LAK": 1.5, "HSE06": 1.63}, {"member": "cell 4, site 170, O 170 (In4)", "r²SCAN": 4.16, "LAK": 3.84, "HSE06": 4.38}, {"member": "cell 5, site 76, O 118 (In2Ga)", "r²SCAN": 5.79, "LAK": 5.35, "HSE06": 6.01}, {"member": "cell 5, site 78, O 145 (In2Ga2)", "r²SCAN": 2.38, "LAK": 2.34, "HSE06": 2.44}, {"member": "cell 5, site 89, O 143 (In4)", "r²SCAN": 2.11, "LAK": 2.05, "HSE06": 2.17}, {"member": "cell 6, site 129, O 129 (In4)", "r²SCAN": 2.07, "LAK": 1.96}, {"member": "cell 6, site 169, O 126 (InGa2)", "r²SCAN": 5.65, "LAK": 5.31, "HSE06": 5.87}, {"member": "cell 6, site 172, O 91 (In3Ga)", "r²SCAN": 1.9, "LAK": 1.78, "HSE06": 1.99}, {"member": "cell 7, site 149, O 148 (In3Ga)", "note": "Its form leaves a lasting rearrangement of the film. Its form relaxes to another structure in HSE06.", "r²SCAN": 2.79, "LAK": 2.66, "HSE06": 2.88}, {"member": "cell 7, site 156, O 126 (In4)", "r²SCAN": 0.93, "LAK": 0.87, "HSE06": 0.98}, {"member": "cell 7, site 162, O 178 (In3)", "note": "Its form leaves a lasting rearrangement of the film.", "r²SCAN": 3.1, "LAK": 2.83, "HSE06": 3.29}, {"member": "cell 8, site 112, O 136 (In3Ga)", "r²SCAN": 1.47, "LAK": 1.44, "HSE06": 1.49}, {"member": "cell 8, site 176, O 174 (In2Ga2)", "r²SCAN": 2.68, "LAK": 2.56, "HSE06": 2.74}, {"member": "cell 8, site 91, O 144 (In3)", "r²SCAN": 5.09, "LAK": 4.75, "HSE06": 5.37}]}, {"quantity": "the size of ⁷¹Ga's C_Q at a metal with a share of the trapped electrons at charge −1 (with two electrons trapped on metals), in MHz", "methods_and_checks": ["Plane-wave PAW DFT in VASP 6.6.1, with the potentials In_d, Ga_d_GW, Zn, O and H, at 450 eV, in a periodic amorphous cell of about 72 metal atoms, made self-consistent at the one k-point (¼, ¼, ¼). Each run begins with a rough one in PBEsol, which in a charged cell gives a BRMIX warning, as it starts from neutral atoms. Every run is a single point at a structure that r²SCAN relaxed in our DFT code, in a cell that a learned potential had quenched. A defect's structure is a minimum from a search about one site. It needn't be the lowest there, nor its charge the stable one. The cell has one defect for about 100 O, and a uniform background cancels any charge. Its O are matched to the perfect film's by the least movement, which also names any vacant site, and a distance from the defect is from the nearest of that site and its H. r²SCAN and LAK are meta-GGAs, and HSE06 is a screened hybrid. A quadrupole coupling, as NMR sees it, is C_Q = eQV_zz/h, where V_zz is the largest principal value in size of the electric field gradient at the nucleus, with the atoms at rest and no spin. η is that tensor's asymmetry, from 0 to 1, and near 1 the sign of C_Q means little. Q is 2.85783 for ²H, −25.58 for ¹⁷O, 772 for ¹¹⁵In, 107 for ⁷¹Ga and 122 for ⁶⁷Zn, in mb (Pyykkö, Mol. Phys. 116, 1328, 2018), the last good to 8%. The cores are frozen, so their polarisation is left out. The atoms described are any H, any hydroxyl's O, the nearest metal to any H on metal and, where electrons are trapped, the nearby metal or pair of metals whose spheres gain most s electrons in r²SCAN. Beside an H, those must also match the metals that hold the electrons in our DFT code. If that leaves no O or no metal, the most changed one is added, which is that within 4 Å whose 1s level the defect moves most, up or down. In, Ga and Zn count as bonded to O within 2.65, 2.35 and 2.5 Å, and to H within 2.45, 2.2 and 2.25, and H to O within 1.3. Against PySCF's r²SCAN with all electrons in 11 small molecules, the gradients at In, Ga and Zn were on average 10 to 12% too small with the usual potentials, and 2 to 4% with semicore ones, which free the next s and p shells. With either they were about 4% too small at O, and 3% too large at H. In four cells of amorphous InGaZnO₄, semicore potentials raised In's by 10%, Ga's by 9% and Zn's by 4%. No value here is corrected for that. In five defects' cells with the usual potentials, a cutoff of 600 eV or four k-points moved an element's in r²SCAN by under 1% on average. No larger cell was tried, and no second code has repeated a film. Against seven measured couplings of Zn, Ga and O in crystalline oxides and hydroxides, r²SCAN's median miss was 20%, which misses our bar of 15%, LAK's 20% and HSE06's 18%. r²SCAN's were 20 to 26% too small at three Ga, 43% at the one Zn, and up to 17% too large at three O. With semicore potentials, which we tried afterwards, its median miss was 18%. We found none at In or H, or in a film."], "members": [{"member": "cell 1, site 87, Ga 68 (2 O and 1 H)", "note": "Its form is shallow in r²SCAN, and may ionise in a larger cell. Its form is of a sort that in HSE06 is almost never as stable as charge +1, except in Ga-rich films with no In.", "r²SCAN": 14.0, "LAK": 16.3, "HSE06": 15.8}, {"member": "cell 2, site 136, from a later search, Ga 63 (3 O)", "note": "Its form is shallow in r²SCAN, and may ionise in a larger cell. Its form lies over another that a wider search found at its site. Its form is of a sort that in HSE06 is almost never as stable as charge +1, except in Ga-rich films with no In.", "r²SCAN": 23.0, "HSE06": 23.7}, {"member": "cell 2, site 76, Ga 64 (3 O)", "note": "Its form is shallow in r²SCAN, and may ionise in a larger cell. Its form lies over another that a wider search found at its site. Its form is of a sort that in HSE06 is almost never as stable as charge +1, except in Ga-rich films with no In.", "r²SCAN": 22.2, "LAK": 23.6, "HSE06": 23.3}, {"note": "Its form is shallow in r²SCAN, and may ionise in a larger cell. Its form is of a sort that in HSE06 is almost never as stable as charge +1, except in Ga-rich films with no In."}, {"note": "Its form is shallow in r²SCAN, and may ionise in a larger cell. Its form is of a sort that in HSE06 is almost never as stable as charge +1, except in Ga-rich films with no In.", "r²SCAN": 20.7, "LAK": 23.3, "HSE06": 22.6}, {"member": "cell 4, site 122, Ga 65 (3 O)", "note": "Its form is of a sort that in HSE06 is almost never as stable as charge +1, except in Ga-rich films with no In.", "r²SCAN": 35.8, "LAK": 36.2, "HSE06": 36.4}, {"member": "cell 7, site 149, Ga 62 (3 O)", "note": "Its form is shallow in r²SCAN, and may ionise in a larger cell. Its form leaves a lasting rearrangement of the film. Its form is of a sort that in HSE06 is almost never as stable as charge +1, except in Ga-rich films with no In. Its form relaxes to another structure in HSE06.", "r²SCAN": 15.6, "LAK": 16.3, "HSE06": 16.4}]}, {"quantity": "the size of ¹¹⁵In's C_Q at the nearest metal to an H on metal at charge +1, in MHz", "methods_and_checks": ["Plane-wave PAW DFT in VASP 6.6.1, with the potentials In_d, Ga_d_GW, Zn, O and H, at 450 eV, in a periodic amorphous cell of about 72 metal atoms, made self-consistent at the one k-point (¼, ¼, ¼). Each run begins with a rough one in PBEsol, which in a charged cell gives a BRMIX warning, as it starts from neutral atoms. Every run is a single point at a structure that r²SCAN relaxed in our DFT code, in a cell that a learned potential had quenched. A defect's structure is a minimum from a search about one site. It needn't be the lowest there, nor its charge the stable one. The cell has one defect for about 100 O, and a uniform background cancels any charge. Its O are matched to the perfect film's by the least movement, which also names any vacant site, and a distance from the defect is from the nearest of that site and its H. r²SCAN and LAK are meta-GGAs, and HSE06 is a screened hybrid. A quadrupole coupling, as NMR sees it, is C_Q = eQV_zz/h, where V_zz is the largest principal value in size of the electric field gradient at the nucleus, with the atoms at rest and no spin. η is that tensor's asymmetry, from 0 to 1, and near 1 the sign of C_Q means little. Q is 2.85783 for ²H, −25.58 for ¹⁷O, 772 for ¹¹⁵In, 107 for ⁷¹Ga and 122 for ⁶⁷Zn, in mb (Pyykkö, Mol. Phys. 116, 1328, 2018), the last good to 8%. The cores are frozen, so their polarisation is left out. The atoms described are any H, any hydroxyl's O, the nearest metal to any H on metal and, where electrons are trapped, the nearby metal or pair of metals whose spheres gain most s electrons in r²SCAN. Beside an H, those must also match the metals that hold the electrons in our DFT code. If that leaves no O or no metal, the most changed one is added, which is that within 4 Å whose 1s level the defect moves most, up or down. In, Ga and Zn count as bonded to O within 2.65, 2.35 and 2.5 Å, and to H within 2.45, 2.2 and 2.25, and H to O within 1.3. Against PySCF's r²SCAN with all electrons in 11 small molecules, the gradients at In, Ga and Zn were on average 10 to 12% too small with the usual potentials, and 2 to 4% with semicore ones, which free the next s and p shells. With either they were about 4% too small at O, and 3% too large at H. In four cells of amorphous InGaZnO₄, semicore potentials raised In's by 10%, Ga's by 9% and Zn's by 4%. No value here is corrected for that. In five defects' cells with the usual potentials, a cutoff of 600 eV or four k-points moved an element's in r²SCAN by under 1% on average. No larger cell was tried, and no second code has repeated a film. Against seven measured couplings of Zn, Ga and O in crystalline oxides and hydroxides, r²SCAN's median miss was 20%, which misses our bar of 15%, LAK's 20% and HSE06's 18%. r²SCAN's were 20 to 26% too small at three Ga, 43% at the one Zn, and up to 17% too large at three O. With semicore potentials, which we tried afterwards, its median miss was 18%. We found none at In or H, or in a film."], "members": [{"member": "cell 2, site 136, In 51 (5 O and 1 H)", "r²SCAN": 201.0, "LAK": 200.0, "HSE06": 214.0}, {"member": "cell 2, site 144, In 8 (4 O and 1 H)", "note": "Its form leaves a lasting rearrangement of the film.", "r²SCAN": 223.0, "LAK": 219.0, "HSE06": 238.0}, {"r²SCAN": 512.0, "LAK": 508.0, "HSE06": 536.0}, {"member": "cell 4, site 145, In 51 (5 O and 1 H)", "r²SCAN": 251.0, "LAK": 249.0, "HSE06": 262.0}, {"member": "cell 4, site 170, In 23 (6 O and 1 H)", "r²SCAN": 120.0, "LAK": 120.0, "HSE06": 127.0}, {"member": "cell 5, site 78, In 38 (5 O and 1 H)", "r²SCAN": 279.0, "LAK": 281.0, "HSE06": 290.0}, {"member": "cell 5, site 89, In 6 (5 O and 1 H)", "r²SCAN": 104.0, "HSE06": 109.0}, {"member": "cell 6, site 129, In 38 (4 O and 1 H)", "r²SCAN": 238.0, "LAK": 236.0, "HSE06": 252.0}, {"member": "cell 6, site 169, In 15 (5 O and 1 H)", "r²SCAN": 88.0, "HSE06": 94.0}, {"member": "cell 6, site 172, In 11 (5 O and 1 H)", "r²SCAN": 125.0, "LAK": 125.0, "HSE06": 133.0}, {"member": "cell 7, site 156, In 20 (4 O and 1 H)", "r²SCAN": 205.0, "LAK": 204.0, "HSE06": 214.0}, {"member": "cell 7, site 162, In 25 (5 O and 1 H)", "note": "Its form leaves a lasting rearrangement of the film.", "r²SCAN": 231.0, "LAK": 231.0, "HSE06": 243.0}, {"member": "cell 8, site 112, In 4 (5 O and 1 H)", "LAK": 86.0, "HSE06": 92.0}, {"member": "cell 8, site 176, In 14 (5 O and 1 H)", "r²SCAN": 224.0, "LAK": 223.0, "HSE06": 237.0}]}, {"quantity": "the size of ¹¹⁵In's C_Q at the nearest metal to an H on metal at charge −1 (with two electrons trapped on metals), in MHz", "methods_and_checks": ["Plane-wave PAW DFT in VASP 6.6.1, with the potentials In_d, Ga_d_GW, Zn, O and H, at 450 eV, in a periodic amorphous cell of about 72 metal atoms, made self-consistent at the one k-point (¼, ¼, ¼). Each run begins with a rough one in PBEsol, which in a charged cell gives a BRMIX warning, as it starts from neutral atoms. Every run is a single point at a structure that r²SCAN relaxed in our DFT code, in a cell that a learned potential had quenched. A defect's structure is a minimum from a search about one site. It needn't be the lowest there, nor its charge the stable one. The cell has one defect for about 100 O, and a uniform background cancels any charge. Its O are matched to the perfect film's by the least movement, which also names any vacant site, and a distance from the defect is from the nearest of that site and its H. r²SCAN and LAK are meta-GGAs, and HSE06 is a screened hybrid. A quadrupole coupling, as NMR sees it, is C_Q = eQV_zz/h, where V_zz is the largest principal value in size of the electric field gradient at the nucleus, with the atoms at rest and no spin. η is that tensor's asymmetry, from 0 to 1, and near 1 the sign of C_Q means little. Q is 2.85783 for ²H, −25.58 for ¹⁷O, 772 for ¹¹⁵In, 107 for ⁷¹Ga and 122 for ⁶⁷Zn, in mb (Pyykkö, Mol. Phys. 116, 1328, 2018), the last good to 8%. The cores are frozen, so their polarisation is left out. The atoms described are any H, any hydroxyl's O, the nearest metal to any H on metal and, where electrons are trapped, the nearby metal or pair of metals whose spheres gain most s electrons in r²SCAN. Beside an H, those must also match the metals that hold the electrons in our DFT code. If that leaves no O or no metal, the most changed one is added, which is that within 4 Å whose 1s level the defect moves most, up or down. In, Ga and Zn count as bonded to O within 2.65, 2.35 and 2.5 Å, and to H within 2.45, 2.2 and 2.25, and H to O within 1.3. Against PySCF's r²SCAN with all electrons in 11 small molecules, the gradients at In, Ga and Zn were on average 10 to 12% too small with the usual potentials, and 2 to 4% with semicore ones, which free the next s and p shells. With either they were about 4% too small at O, and 3% too large at H. In four cells of amorphous InGaZnO₄, semicore potentials raised In's by 10%, Ga's by 9% and Zn's by 4%. No value here is corrected for that. In five defects' cells with the usual potentials, a cutoff of 600 eV or four k-points moved an element's in r²SCAN by under 1% on average. No larger cell was tried, and no second code has repeated a film. Against seven measured couplings of Zn, Ga and O in crystalline oxides and hydroxides, r²SCAN's median miss was 20%, which misses our bar of 15%, LAK's 20% and HSE06's 18%. r²SCAN's were 20 to 26% too small at three Ga, 43% at the one Zn, and up to 17% too large at three O. With semicore potentials, which we tried afterwards, its median miss was 18%. We found none at In or H, or in a film."], "members": [{"member": "cell 2, site 136, from a later search, In 9 (5 O and 1 H)", "note": "Its form is shallow in r²SCAN, and may ionise in a larger cell. Its form lies over another that a wider search found at its site. Its form is of a sort that in HSE06 is almost never as stable as charge +1, except in Ga-rich films with no In.", "r²SCAN": 600.0, "LAK": 593.0, "HSE06": 627.0}, {"note": "Its form is shallow in r²SCAN, and may ionise in a larger cell. Its form is of a sort that in HSE06 is almost never as stable as charge +1, except in Ga-rich films with no In."}, {"member": "cell 4, site 122, In 37 (5 O and 1 H)", "note": "Its form is of a sort that in HSE06 is almost never as stable as charge +1, except in Ga-rich films with no In.", "r²SCAN": 266.0, "LAK": 265.0, "HSE06": 276.0}, {"member": "cell 4, site 170, In 20 (4 O and 1 H)", "note": "Its form is shallow in r²SCAN, and may ionise in a larger cell. Its form lies over another that a wider search found at its site. Its form is of a sort that in HSE06 is almost never as stable as charge +1, except in Ga-rich films with no In. Its form relaxes to another structure in HSE06.", "r²SCAN": 283.0, "LAK": 278.0, "HSE06": 297.0}, {"member": "cell 5, site 89, In 2 (4 O and 1 H)", "note": "Its form is shallow in r²SCAN, and may ionise in a larger cell. Its form is of a sort that in HSE06 is almost never as stable as charge +1, except in Ga-rich films with no In.", "r²SCAN": 235.0, "LAK": 233.0, "HSE06": 249.0}, {"member": "cell 7, site 156, In 14 (5 O and 1 H)", "note": "Its form lies over another that a wider search found at its site. Its form is of a sort that in HSE06 is almost never as stable as charge +1, except in Ga-rich films with no In.", "r²SCAN": 208.0, "LAK": 210.0, "HSE06": 215.0}, {"member": "cell 7, site 156, from a later search, In 19 (4 O and 1 H)", "note": "Its form is shallow in r²SCAN, and may ionise in a larger cell. Its form is of a sort that in HSE06 is almost never as stable as charge +1, except in Ga-rich films with no In.", "r²SCAN": 415.0, "LAK": 413.0, "HSE06": 438.0}, {"member": "cell 8, site 112, In 4 (5 O and 1 H)", "note": "Its form is shallow in r²SCAN, and may ionise in a larger cell. Its form is of a sort that in HSE06 is almost never as stable as charge +1, except in Ga-rich films with no In.", "r²SCAN": 77.0, "LAK": 76.0, "HSE06": 80.0}]}]}